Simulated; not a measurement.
{"series": "Wet etching by HF, with 3 further water molecules: Si(OH)₃ bound to a larger piece of Si or SiGe", "what_changes": "the group that leaves", "about": "These values are gathered from the members' own records, and the series may have further members that aren't given here. A pair of members is compared in the methods that have both. The methods disagree on it if two put it in opposite orders, each by more than any stated margin, and it's otherwise too close to tell if one is within that margin. Signs are counted likewise. A percentage is null where the mean size is within the margin. Agreement between methods doesn't show that they're right.", "quantities": [{"quantity": "the free-energy barrier at 25 °C, in kJ/mol, as the largest rise from the separate reactants, their complex or an intermediate", "methods_and_checks": ["Each cluster is a free molecule, whose name gives the bond that breaks after a dash, or as atoms 1 and 2 of its SMILES, and one step's rate isn't a film's etch rate. The functionals' values are def2-TZVPD single points by PySCF 2.15.1, in SMD water unless another continuum is named, on B3LYP-D4's structures, which a learned potential proposed, and with B3LYP-D4's vibrations. Any CCSD(T) is Psi4 1.11's DLPNO, with MP2's correction to the basis limit and ωB97M-V's solvation. The separate reactants are the cluster alone, and the etchant with its waters, each at 1 mol/L but for water, which is pure. Every method's barrier is along the path whose top is the lowest found by ωB97M-V, though it may start from a minimum beside that path, and every method's highest free energy is on that same path, which needn't be the lowest by the other methods. These calculations missed their check against measurements. ωB97M-V's barriers are 13 kJ/mol (17%) off on average for molecules in water, and order 49 of 53 clearly different pairs rightly, but its differences are about as far off as the measured ones are large. Against films' etch rates it's 27 kJ/mol (30%) off for Si, Ge and their compounds, and 44 (54%) too low for metals' oxides. It orders only 24 of 35 clear pairs of films rightly, and wrongly makes nitride faster than silica in dilute HF, and Ge slower than Si in H₂O₂."], "members": [{"member": "Si(OH)₃–SiH₃", "note": "Associative.", "ωB97M-V": 71.5, "PBE0-D3(BJ)": 73.0, "r²SCAN-D4": 67.6, "LC-ωPBE-D3(BJ)": 91.0, "CCSD(T)": 82.6, "ωB97M-V in C-PCM": 79.7}, {"member": "Si(OH)₃–SiH₂SiH₃", "note": "Associative.", "ωB97M-V": 64.8, "PBE0-D3(BJ)": 65.6, "r²SCAN-D4": 59.7, "LC-ωPBE-D3(BJ)": 84.9, "CCSD(T)": 75.2, "ωB97M-V in C-PCM": 73.7}, {"member": "Si(OH)₃–SiH(SiH₃)₂", "note": "Associative.", "ωB97M-V": 60.9, "PBE0-D3(BJ)": 60.7, "r²SCAN-D4": 57.3, "LC-ωPBE-D3(BJ)": 80.3, "ωB97M-V in C-PCM": 72.1}, {"member": "Si(OH)₃–Si(SiH₃)₃", "note": "Associative.", "ωB97M-V": 51.9, "PBE0-D3(BJ)": 55.1, "r²SCAN-D4": 49.1, "LC-ωPBE-D3(BJ)": 70.6, "ωB97M-V in C-PCM": 62.9}, {"member": "Si(OH)₃–Si(SiH₃)₂GeH₃", "note": "Associative.", "ωB97M-V": 49.8, "PBE0-D3(BJ)": 50.6, "r²SCAN-D4": 45.5, "LC-ωPBE-D3(BJ)": 69.6, "ωB97M-V in C-PCM": 61.7}, {"member": "Si(OH)₃–Si(SiH₃)(GeH₃)₂", "note": "Associative.", "ωB97M-V": 54.5, "PBE0-D3(BJ)": 54.9, "r²SCAN-D4": 50.1, "LC-ωPBE-D3(BJ)": 74.4, "ωB97M-V in C-PCM": 66.8}, {"member": "Si(OH)₃–Si(GeH₃)₃", "note": "Associative.", "ωB97M-V": 58.7, "PBE0-D3(BJ)": 57.9, "r²SCAN-D4": 54.3, "LC-ωPBE-D3(BJ)": 80.2, "ωB97M-V in C-PCM": 67.5}, {"member": "Si(OH)₃–Ge(SiH₃)₃", "note": "Associative.", "ωB97M-V": 54.1, "PBE0-D3(BJ)": 56.8, "r²SCAN-D4": 51.1, "LC-ωPBE-D3(BJ)": 57.9, "ωB97M-V in C-PCM": 65.5}, {"member": "Si(OH)₃–Ge(GeH₃)₃", "note": "Associative.", "ωB97M-V": 48.3, "PBE0-D3(BJ)": 50.4, "r²SCAN-D4": 42.8, "LC-ωPBE-D3(BJ)": 64.7, "ωB97M-V in C-PCM": 64.6}], "agreement": {"margin": 4.0, "all methods": {"on_each_member's_sign": {"agree": 9, "disagree": 0}, "on_each_pair's_order": {"agree": 20, "disagree": 2, "too_close_to_tell": 14}}, "PBE0-D3(BJ) against ωB97M-V": {"on_each_member's_sign": {"agree": 9, "disagree": 0}, "on_each_pair's_order": {"agree": 24, "disagree": 0, "too_close_to_tell": 12}, "mean_difference": 1.17, "mean_absolute_difference_as_percent_of_the_mean_size": 2.4, "mean_absolute_difference_in_changes_between_members_as_percent_of_their_mean_size": 18.0}, "r²SCAN-D4 against ωB97M-V": {"on_each_member's_sign": {"agree": 9, "disagree": 0}, "on_each_pair's_order": {"agree": 27, "disagree": 0, "too_close_to_tell": 9}, "mean_difference": -4.11, "mean_absolute_difference_as_percent_of_the_mean_size": 7.2, "mean_absolute_difference_in_changes_between_members_as_percent_of_their_mean_size": 12.0}, "LC-ωPBE-D3(BJ) against ωB97M-V": {"on_each_member's_sign": {"agree": 9, "disagree": 0}, "on_each_pair's_order": {"agree": 26, "disagree": 2, "too_close_to_tell": 8}, "mean_difference": 17.7, "mean_absolute_difference_as_percent_of_the_mean_size": 30.9, "mean_absolute_difference_in_changes_between_members_as_percent_of_their_mean_size": 52.8}, "ωB97M-V in C-PCM against ωB97M-V": {"on_each_member's_sign": {"agree": 9, "disagree": 0}, "on_each_pair's_order": {"agree": 22, "disagree": 0, "too_close_to_tell": 14}, "mean_difference": 11.1, "mean_absolute_difference_as_percent_of_the_mean_size": 19.4, "mean_absolute_difference_in_changes_between_members_as_percent_of_their_mean_size": 30.7}, "CCSD(T) against ωB97M-V": {"on_each_member's_sign": {"agree": 2, "disagree": 0}, "on_each_pair's_order": {"agree": 1, "disagree": 0}, "mean_difference": 10.8, "mean_absolute_difference_as_percent_of_the_mean_size": 15.8, "mean_absolute_difference_in_changes_between_members_as_percent_of_their_mean_size": 10.4}}}, {"quantity": "the path's highest free energy above the separate reactants at 25 °C, in kJ/mol", "methods_and_checks": ["Each cluster is a free molecule, whose name gives the bond that breaks after a dash, or as atoms 1 and 2 of its SMILES, and one step's rate isn't a film's etch rate. The functionals' values are def2-TZVPD single points by PySCF 2.15.1, in SMD water unless another continuum is named, on B3LYP-D4's structures, which a learned potential proposed, and with B3LYP-D4's vibrations. Any CCSD(T) is Psi4 1.11's DLPNO, with MP2's correction to the basis limit and ωB97M-V's solvation. The separate reactants are the cluster alone, and the etchant with its waters, each at 1 mol/L but for water, which is pure. Every method's barrier is along the path whose top is the lowest found by ωB97M-V, though it may start from a minimum beside that path, and every method's highest free energy is on that same path, which needn't be the lowest by the other methods. These calculations missed their check against measurements. ωB97M-V's barriers are 13 kJ/mol (17%) off on average for molecules in water, and order 49 of 53 clearly different pairs rightly, but its differences are about as far off as the measured ones are large. Against films' etch rates it's 27 kJ/mol (30%) off for Si, Ge and their compounds, and 44 (54%) too low for metals' oxides. It orders only 24 of 35 clear pairs of films rightly, and wrongly makes nitride faster than silica in dilute HF, and Ge slower than Si in H₂O₂."], "members": [{"member": "Si(OH)₃–SiH₃", "ωB97M-V": 71.5, "PBE0-D3(BJ)": 73.0, "r²SCAN-D4": 67.6, "LC-ωPBE-D3(BJ)": 91.0, "CCSD(T)": 82.6, "ωB97M-V in C-PCM": 79.7}, {"member": "Si(OH)₃–SiH₂SiH₃", "ωB97M-V": 64.8, "PBE0-D3(BJ)": 65.6, "r²SCAN-D4": 59.7, "LC-ωPBE-D3(BJ)": 84.9, "CCSD(T)": 75.2, "ωB97M-V in C-PCM": 73.7}, {"member": "Si(OH)₃–SiH(SiH₃)₂", "ωB97M-V": 60.9, "PBE0-D3(BJ)": 60.7, "r²SCAN-D4": 57.3, "LC-ωPBE-D3(BJ)": 80.3, "ωB97M-V in C-PCM": 72.1}, {"member": "Si(OH)₃–Si(SiH₃)₃", "ωB97M-V": 51.9, "PBE0-D3(BJ)": 55.1, "r²SCAN-D4": 49.1, "LC-ωPBE-D3(BJ)": 70.6, "ωB97M-V in C-PCM": 62.9}, {"member": "Si(OH)₃–Si(SiH₃)₂GeH₃", "ωB97M-V": 49.8, "PBE0-D3(BJ)": 50.6, "r²SCAN-D4": 45.5, "LC-ωPBE-D3(BJ)": 69.6, "ωB97M-V in C-PCM": 61.7}, {"member": "Si(OH)₃–Si(SiH₃)(GeH₃)₂", "ωB97M-V": 54.5, "PBE0-D3(BJ)": 54.9, "r²SCAN-D4": 50.1, "LC-ωPBE-D3(BJ)": 74.4, "ωB97M-V in C-PCM": 66.8}, {"member": "Si(OH)₃–Si(GeH₃)₃", "ωB97M-V": 58.7, "PBE0-D3(BJ)": 57.9, "r²SCAN-D4": 54.3, "LC-ωPBE-D3(BJ)": 80.2, "ωB97M-V in C-PCM": 67.5}, {"member": "Si(OH)₃–Ge(SiH₃)₃", "ωB97M-V": 54.1, "PBE0-D3(BJ)": 56.8, "r²SCAN-D4": 51.1, "LC-ωPBE-D3(BJ)": 57.9, "ωB97M-V in C-PCM": 65.5}, {"member": "Si(OH)₃–Ge(GeH₃)₃", "ωB97M-V": 48.3, "PBE0-D3(BJ)": 50.4, "r²SCAN-D4": 42.8, "LC-ωPBE-D3(BJ)": 64.7, "ωB97M-V in C-PCM": 64.6}], "agreement": {"margin": 4.0, "all methods": {"on_each_member's_sign": {"agree": 9, "disagree": 0}, "on_each_pair's_order": {"agree": 20, "disagree": 2, "too_close_to_tell": 14}}, "PBE0-D3(BJ) against ωB97M-V": {"on_each_member's_sign": {"agree": 9, "disagree": 0}, "on_each_pair's_order": {"agree": 24, "disagree": 0, "too_close_to_tell": 12}, "mean_difference": 1.17, "mean_absolute_difference_as_percent_of_the_mean_size": 2.4, "mean_absolute_difference_in_changes_between_members_as_percent_of_their_mean_size": 18.0}, "r²SCAN-D4 against ωB97M-V": {"on_each_member's_sign": {"agree": 9, "disagree": 0}, "on_each_pair's_order": {"agree": 27, "disagree": 0, "too_close_to_tell": 9}, "mean_difference": -4.11, "mean_absolute_difference_as_percent_of_the_mean_size": 7.2, "mean_absolute_difference_in_changes_between_members_as_percent_of_their_mean_size": 12.0}, "LC-ωPBE-D3(BJ) against ωB97M-V": {"on_each_member's_sign": {"agree": 9, "disagree": 0}, "on_each_pair's_order": {"agree": 26, "disagree": 2, "too_close_to_tell": 8}, "mean_difference": 17.7, "mean_absolute_difference_as_percent_of_the_mean_size": 30.9, "mean_absolute_difference_in_changes_between_members_as_percent_of_their_mean_size": 52.8}, "ωB97M-V in C-PCM against ωB97M-V": {"on_each_member's_sign": {"agree": 9, "disagree": 0}, "on_each_pair's_order": {"agree": 22, "disagree": 0, "too_close_to_tell": 14}, "mean_difference": 11.1, "mean_absolute_difference_as_percent_of_the_mean_size": 19.4, "mean_absolute_difference_in_changes_between_members_as_percent_of_their_mean_size": 30.7}, "CCSD(T) against ωB97M-V": {"on_each_member's_sign": {"agree": 2, "disagree": 0}, "on_each_pair's_order": {"agree": 1, "disagree": 0}, "mean_difference": 10.8, "mean_absolute_difference_as_percent_of_the_mean_size": 15.8, "mean_absolute_difference_in_changes_between_members_as_percent_of_their_mean_size": 10.4}}}, {"quantity": "the free energy of the whole reaction with the neutral reagent, between separate molecules with no explicit water at 25 °C, in kJ/mol", "methods_and_checks": ["Each cluster is a free molecule, whose name gives the bond that breaks after a dash, or as atoms 1 and 2 of its SMILES, and one step's rate isn't a film's etch rate. The functionals' values are def2-TZVPD single points by PySCF 2.15.1, in SMD water unless another continuum is named, on B3LYP-D4's structures, which a learned potential proposed, and with B3LYP-D4's vibrations. Any CCSD(T) is Psi4 1.11's DLPNO, with MP2's correction to the basis limit and ωB97M-V's solvation. The separate reactants are the cluster alone, and the etchant with its waters, each at 1 mol/L but for water, which is pure.", "Against eight measured equilibria, ωB97M-V's net reactions are 28 kJ/mol (109%) too favourable for the four in which HF replaces a borate's OH, and 6 (47%) off on average for the rest.", "Against the NBS tables (Wagman et al., J. Phys. Chem. Ref. Data 11, Suppl. 2, 1982), ωB97M-V in SMD hydrates a lone HF 14 kJ/mol (43%) too weakly, and a water 4 kJ/mol (16%) too strongly, which by itself makes the side with HF too high."], "members": [{"member": "Si(OH)₃–SiH₃", "ωB97M-V": -163.8, "PBE0-D3(BJ)": -142.8, "r²SCAN-D4": -160.7, "LC-ωPBE-D3(BJ)": -148.9, "CCSD(T)": -160.9, "ωB97M-V in C-PCM": -165.5}, {"member": "Si(OH)₃–SiH₂SiH₃", "ωB97M-V": -160.7, "PBE0-D3(BJ)": -139.9, "r²SCAN-D4": -157.8, "LC-ωPBE-D3(BJ)": -145.6, "CCSD(T)": -158.2, "ωB97M-V in C-PCM": -162.2}, {"member": "Si(OH)₃–SiH(SiH₃)₂", "ωB97M-V": -154.5, "PBE0-D3(BJ)": -133.4, "r²SCAN-D4": -151.4, "LC-ωPBE-D3(BJ)": -138.5, "CCSD(T)": -152.5, "ωB97M-V in C-PCM": -156.1}, {"member": "Si(OH)₃–Si(SiH₃)₃", "ωB97M-V": -147.4, "PBE0-D3(BJ)": -126.3, "r²SCAN-D4": -144.4, "LC-ωPBE-D3(BJ)": -130.6, "CCSD(T)": -145.9, "ωB97M-V in C-PCM": -149.0}, {"member": "Si(OH)₃–Si(SiH₃)₂GeH₃", "ωB97M-V": -149.5, "PBE0-D3(BJ)": -128.3, "r²SCAN-D4": -146.7, "LC-ωPBE-D3(BJ)": -132.5, "CCSD(T)": -148.2, "ωB97M-V in C-PCM": -151.3}, {"member": "Si(OH)₃–Si(SiH₃)(GeH₃)₂", "ωB97M-V": -148.7, "PBE0-D3(BJ)": -127.6, "r²SCAN-D4": -146.1, "LC-ωPBE-D3(BJ)": -131.7, "CCSD(T)": -147.4, "ωB97M-V in C-PCM": -150.6}, {"member": "Si(OH)₃–Si(GeH₃)₃", "ωB97M-V": -148.9, "PBE0-D3(BJ)": -127.8, "r²SCAN-D4": -146.4, "LC-ωPBE-D3(BJ)": -131.8, "CCSD(T)": -147.7, "ωB97M-V in C-PCM": -151.0}, {"member": "Si(OH)₃–Ge(SiH₃)₃", "ωB97M-V": -133.4, "PBE0-D3(BJ)": -116.8, "r²SCAN-D4": -133.9, "LC-ωPBE-D3(BJ)": -120.8, "CCSD(T)": -132.8, "ωB97M-V in C-PCM": -135.0}, {"member": "Si(OH)₃–Ge(GeH₃)₃", "ωB97M-V": -135.3, "PBE0-D3(BJ)": -117.2, "r²SCAN-D4": -134.9, "LC-ωPBE-D3(BJ)": -122.0, "ωB97M-V in C-PCM": -139.8}], "agreement": {"margin": 4.0, "all methods": {"on_each_member's_sign": {"agree": 9, "disagree": 0}, "on_each_pair's_order": {"agree": 28, "disagree": 0, "too_close_to_tell": 8}}, "PBE0-D3(BJ) against ωB97M-V": {"on_each_member's_sign": {"agree": 9, "disagree": 0}, "on_each_pair's_order": {"agree": 28, "disagree": 0, "too_close_to_tell": 8}, "mean_difference": 20.2, "mean_absolute_difference_as_percent_of_the_mean_size": 13.6, "mean_absolute_difference_in_changes_between_members_as_percent_of_their_mean_size": 13.2}, "r²SCAN-D4 against ωB97M-V": {"on_each_member's_sign": {"agree": 9, "disagree": 0}, "on_each_pair's_order": {"agree": 28, "disagree": 0, "too_close_to_tell": 8}, "mean_difference": 2.21, "mean_absolute_difference_as_percent_of_the_mean_size": 1.6, "mean_absolute_difference_in_changes_between_members_as_percent_of_their_mean_size": 11.2}, "LC-ωPBE-D3(BJ) against ωB97M-V": {"on_each_member's_sign": {"agree": 9, "disagree": 0}, "on_each_pair's_order": {"agree": 28, "disagree": 0, "too_close_to_tell": 8}, "mean_difference": 15.5, "mean_absolute_difference_as_percent_of_the_mean_size": 10.4, "mean_absolute_difference_in_changes_between_members_as_percent_of_their_mean_size": 16.4}, "ωB97M-V in C-PCM against ωB97M-V": {"on_each_member's_sign": {"agree": 9, "disagree": 0}, "on_each_pair's_order": {"agree": 28, "disagree": 0, "too_close_to_tell": 8}, "mean_difference": -2.03, "mean_absolute_difference_as_percent_of_the_mean_size": 1.4, "mean_absolute_difference_in_changes_between_members_as_percent_of_their_mean_size": 6.7}, "CCSD(T) against ωB97M-V": {"on_each_member's_sign": {"agree": 8, "disagree": 0}, "on_each_pair's_order": {"agree": 21, "disagree": 0, "too_close_to_tell": 7}, "mean_difference": 1.66, "mean_absolute_difference_as_percent_of_the_mean_size": 1.1, "mean_absolute_difference_in_changes_between_members_as_percent_of_their_mean_size": 8.4}}}]}